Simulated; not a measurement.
{"formula": "Sn6SiO8", "space_group": "F-43m", "property": "phonon spectrum", "method": {"name": "harmonic phonons by finite displacements in r²SCAN", "program": "Our DFT code for the forces and phonopy 4.13 for the interpolation, with our own scripts for the force constants and sums", "known_error": "In our tests of r²SCAN, 11 of 136 crystals with a measured structure had an imaginary mode, and in 7 crystals whose lowest mode was at 20i to 73i cm⁻¹, VASP's lay within 9 cm⁻¹ of it."}, "notes": ["The force constants are from frozen waves at 3 distinct wavevectors, on a superlattice that is at least 14 Å across.", "The LO–TO splitting is from Born charges and ε∞ found by perturbation theory in our DFT code with r²SCAN.", "The optical frequencies at Γ are without the shift of the longitudinal modes.", "The zone's boundary is listed only where a wave doubles the cell.", "The dispersion's lines are in the reciprocal axes of the conventional cell, and run from Γ up to the wave that doubles the primitive cell. A point with * is interpolated, which is least sure for the lowest branches, and can make a real mode imaginary. At ζ = 0 the longitudinal modes have their shift for that direction.", "A negative frequency is an imaginary one.", "The values leave out spin–orbit coupling.", "The remaining notes are on the crystal's structure and ground state.", "The gap in r²SCAN is typically 20 to 30% too narrow, by our tests."], "caution": "Some of these results are doubtful; see the notes after them.", "values": {"has_imaginary_modes": true, "most_imaginary_frequency_cm-1": -89, "most_imaginary_at": "Γ", "highest_frequency_cm-1": 860, "optical_frequencies_at_gamma_cm-1": [-89, -89, -89, -15, -15, -15, 111, 111, 113, 113, 113, 132, 132, 132, 168, 168, 168, 194, 194, 194, 242, 260, 260, 260, 342, 373, 373, 471, 471, 471, 484, 484, 484, 539, 539, 539, 554, 554, 799, 832, 832, 832], "highest_longitudinal_frequency_at_gamma_cm-1": 860, "frequencies_at_zone_boundary_cm-1": {"L": [-88, -48, -48, 21, 21, 51, 74, 75, 75, 110, 110, 117, 117, 120, 137, 148, 148, 184, 184, 190, 200, 219, 219, 234, 258, 258, 272, 337, 354, 354, 469, 469, 479, 483, 489, 489, 534, 534, 560, 560, 611, 801, 828, 828, 858], "X": [-57, -57, -47, 42, 42, 67, 70, 70, 80, 109, 109, 110, 131, 135, 135, 144, 186, 187, 187, 198, 202, 202, 227, 233, 257, 257, 276, 321, 335, 369, 472, 472, 480, 485, 488, 488, 540, 540, 549, 556, 612, 801, 830, 830, 857]}, "dispersion_cm-1": {"(ζ, 0, 0)": {"ζ = 0": [-89, -89, -89, -15, -15, -15, 0, 0, 0, 111, 111, 113, 113, 127, 132, 132, 132, 168, 168, 176, 194, 194, 230, 242, 260, 260, 265, 342, 373, 373, 471, 471, 472, 484, 484, 484, 539, 539, 554, 554, 621, 799, 832, 832, 860], "ζ = 1/2*": [-72, -72, -55, 28, 28, 46, 49, 49, 60, 110, 112, 112, 121, 137, 137, 137, 166, 176, 176, 176, 196, 196, 221, 236, 258, 258, 270, 339, 354, 372, 471, 471, 475, 485, 485, 486, 541, 541, 550, 556, 615, 800, 831, 831, 858], "ζ = 1": [-57, -57, -47, 42, 42, 67, 70, 70, 80, 109, 109, 110, 131, 135, 135, 144, 186, 187, 187, 198, 202, 202, 227, 233, 257, 257, 276, 321, 335, 369, 472, 472, 480, 485, 488, 488, 540, 540, 549, 556, 612, 801, 830, 830, 857]}, "(ζ, ζ, 0)": {"ζ = 0": [-89, -89, -89, -15, -15, -15, 0, 0, 0, 111, 111, 113, 113, 127, 132, 132, 132, 168, 168, 176, 194, 194, 230, 242, 260, 260, 265, 342, 373, 373, 471, 471, 472, 484, 484, 484, 539, 539, 554, 554, 621, 799, 832, 832, 860], "ζ = 1/2*": [-73, -54, -42, 24, 44, 57, 59, 63, 75, 112, 114, 116, 117, 134, 137, 155, 159, 176, 179, 190, 200, 207, 215, 234, 258, 258, 272, 336, 355, 355, 466, 471, 480, 485, 488, 492, 532, 544, 556, 562, 604, 801, 829, 835, 852], "ζ = 1": [-57, -57, -47, 42, 42, 67, 70, 70, 80, 109, 109, 110, 131, 135, 135, 144, 186, 187, 187, 198, 202, 202, 227, 233, 257, 257, 276, 321, 335, 369, 472, 472, 480, 485, 488, 488, 540, 540, 549, 556, 612, 801, 830, 830, 857]}, "(ζ, ζ, ζ)": {"ζ = 0": [-89, -89, -89, -15, -15, -15, 0, 0, 0, 111, 111, 113, 113, 127, 132, 132, 132, 168, 168, 176, 194, 194, 230, 242, 260, 260, 265, 342, 373, 373, 471, 471, 472, 484, 484, 484, 539, 539, 554, 554, 621, 799, 832, 832, 860], "ζ = 1/4*": [-88, -62, -62, 13, 13, 35, 50, 51, 51, 111, 111, 114, 114, 127, 133, 146, 146, 175, 175, 180, 199, 199, 219, 238, 259, 259, 267, 339, 365, 365, 470, 470, 477, 481, 486, 486, 536, 536, 558, 558, 616, 800, 830, 830, 859], "ζ = 1/2": [-88, -48, -48, 21, 21, 51, 74, 75, 75, 110, 110, 117, 117, 120, 137, 148, 148, 184, 184, 190, 200, 219, 219, 234, 258, 258, 272, 337, 354, 354, 469, 469, 479, 483, 489, 489, 534, 534, 560, 560, 611, 801, 828, 828, 858]}}, "density_of_states": {"bin_width_cm-1": 50, "percent_of_modes": [5, 8, 15, 11, 7, 7, 4, 3, 0, 13, 5, 4, 2, 0, 0, 0, 7, 2], "percent_imaginary": 6.7}, "mean_frequency_cm-1": null, "zero_point_energy_meV_per_atom": null, "vibrational_entropy_J_per_K_mol_atoms": null, "isochoric_heat_capacity_J_per_K_mol_atoms": null}, "structure": {"cell": {"a": 10.358}, "sites": [["Sn", "24f", 0.2411, 0, 0], ["Si", "4c", 0.25, 0.25, 0.25], ["O", "16e", 0.1579, 0.1579, 0.1579], ["O", "16e", 0.8964, 0.8964, 0.8964]], "relaxed_in": "r²SCAN", "starting_structure": "a calculated one from the Open Quantum Materials Database"}, "ground_state": {"method": "r²SCAN", "program": "our DFT code", "energy_above_hull_meV_per_atom": 54, "magnetic_order": "none"}, "notes_on_the_results": {"notes": ["There are imaginary modes at 3 of the 3 wavevectors that were calculated. The lowest calculated mode is 89i cm⁻¹ at Γ. It has 57% of its kinetic energy on Sn and 43% on O. O moves furthest. So the crystal would distort at 0 K, unless zero-point motion prevents it. Heat can make such a structure stable, which harmonic phonons can't show.", "The sums over the modes don't count as values, since they need every mode to be real. With every imaginary mode, which is 6.7% of all, taken as a real one of the same size, the sums over the zone give a mean frequency of 306 cm⁻¹, a zero-point energy of 56.9 meV per atom, and at 298 K an entropy of 27.3 and a heat capacity of 20.0 J/(K·mol of atoms). The lowest gap in the spectrum runs from 80 to 109 cm⁻¹.", "The remaining notes are on the crystal's structure and ground state.", "Another structure of this formula, a measured one (COD 9010609) in space group P6_3mc, lies 9 meV per atom below the crystal."]}, "run_times": {"this_property": ["Our DFT code, r²SCAN single point (15 atoms, 128 k-points): 17 s on 4 vCPUs (AMD EPYC).", "Our DFT code, r²SCAN single point, 26 runs: from 11 s (15 atoms, 128 k-points) to 40 s (30 atoms, 64 k-points) on 16 vCPUs (AMD EPYC), summing to 12 min.", "Our DFT code, r²SCAN DFPT permittivity and Born charges with their ground state (15 atoms, 4×4×4 k-mesh, further k-points of its own for the field's response): 11 s on 16 vCPUs (AMD EPYC).", "phonopy, phonon spectrum and thermal properties from given force constants (15 atoms): 4 s on 4 vCPUs (Intel Xeon).", "phonopy, phonon density of states from given force constants (15 atoms): 2 s on 4 vCPUs (AMD EPYC).", "phonopy, phonon dispersion from given force constants (15 atoms): 2 s on 4 vCPUs (AMD EPYC).", "Together these used 3.3 vCPU-hours."]}}